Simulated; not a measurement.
{"formula": "Ba5Ti2As6", "space_group": "Pbam", "property": "relaxed structure and formation energy", "method": {"name": "r²SCAN+rVV10", "program": "dft"}, "notes": ["A learned potential took the relaxation's first steps, and DFT finished it. No distortion of lower symmetry was looked for, except any that an order of spins or orbitals brings, so the crystal may be unstable against one.", "The hull is built from a list of measured and predicted phases of these elements, in the same method. Most of those were relaxed by a learned potential and then loosely by DFT, which in a few left the potential's cell as it was.", "In our tests the cohesive energies of 22 transition metals missed by 0.4 eV per atom on average, and a compound carries its elements' errors in proportion.", "A label such as Ba1 counts that element's sites, in the structure's order.", "Our list of phases has no other structure of this formula, so none was compared."], "caution": "Some of these results are doubtful; see the notes after them.", "structure": {"cell": {"a": 12.663, "b": 14.976, "c": 4.363}, "sites": [["Ba", "2a", 0, 0, 0], ["Ba", "4g", 0.0764, 0.2462, 0], ["Ba", "4g", 0.1629, 0.4995, 0], ["Ti", "4h", 0.1761, 0.7103, 0.5], ["As", "4g", 0.1746, 0.8026, 0], ["As", "4h", 0.0195, 0.6193, 0.5], ["As", "4h", 0.1731, 0.1006, 0.5]], "relaxed_in": "r²SCAN+rVV10", "before_relaxation": {"source": "a calculated one from the Alexandria database", "space_group": "Pbam", "cell": {"a": 12.793, "b": 15.19, "c": 4.42}, "sites": [["Ba", "2a", 0, 0, 0], ["Ba", "4g", 0.0775, 0.2483, 0], ["Ba", "4g", 0.1641, 0.5033, 0], ["Ti", "4h", 0.1753, 0.71, 0.5], ["As", "4g", 0.173, 0.8003, 0], ["As", "4h", 0.0193, 0.6185, 0.5], ["As", "4h", 0.1724, 0.1023, 0.5]]}}, "values": {"formation_energy_eV_per_atom": -1.238, "energy_above_hull_meV_per_atom": 78, "cohesive_energy_eV_per_atom": 4.26, "band_gap_eV": 0.56, "gap_is_direct": false, "least_direct_gap_eV": 0.9, "density_g_per_cm3": 4.94, "volume_Å3_per_atom": 31.82, "magnetic_order": "none", "dimensions_of_bonding": 3, "is_polar": false, "nearest_neighbours_Å": {"Ti–As": 2.41, "Ba–As": 3.21}, "neighbours": {"Ba1": "6 As (4 at 3.44 and 2 at 3.69 Å) [BaAs₆ octahedron, angles 79 to 101°]", "Ba2": "6 As (2 at 3.21, 2 at 3.26 and 2 at 3.32 Å) [BaAs₆ octahedron, angles 77 to 102°]", "Ba3": "7 As at 3.36 to 3.64 Å", "Ti": "4 As (1 at 2.41, 1 at 2.52 and 2 at 2.58 Å) [TiAs₄ tetrahedron, angles 105 to 115°]", "As1": "2 Ti at 2.58 Å (115° apart) and 4 Ba (2 at 3.26, 1 at 3.60 and 1 at 3.69 Å)", "As2 and As3": "1 Ti at 2.41 to 2.52 Å and 6 Ba at 3.21 to 3.64 Å"}, "shortest_distances_of_other_pairs_Å": {"Ba–Ba": 3.81, "Ba–Ti": 3.84}, "lowest_mixture_of_other_formulas": [{"formula": "Ba4TiAs4", "space_group": "P-43n", "share_of_atoms": 0.692, "formation_energy_eV_per_atom": -1.36, "structure_is_from": "the Materials Project"}, {"formula": "Ba2TiAs3", "space_group": "Cmcm", "share_of_atoms": 0.231, "formation_energy_eV_per_atom": -1.261, "structure_is_from": "Alexandria"}, {"formula": "TiAs", "space_group": "P6_3/mmc", "share_of_atoms": 0.077, "formation_energy_eV_per_atom": -1.082, "structure_is_from": "the Materials Project"}], "energy_above_that_mixture_meV_per_atom": 78}, "notes_on_the_results": {"notes": ["With a gap as narrow as this crystal's, r²SCAN+rVV10 can put the wrong valley lowest, as it does in Ge.", "Through its 6 As, Ba1 shares faces with 4 Ba, edges with 2 Ba, and corners with 10 Ba (Ba–As–Ba 118 to 142°) and 8 Ti. Through its 6 As, Ba2 shares faces with 2 Ba, edges with 4 Ba and 4 Ti, and corners with 12 Ba (Ba–As–Ba 118 to 169°). Through its 7 As, Ba3 shares faces with 5 Ba, edges with 4 Ba and 2 Ti, and corners with 9 Ba and 4 Ti. Through its 4 As, Ti shares edges with 6 Ba, and corners with 8 Ba and 2 Ti (Ti–As–Ti 115°).", "The formation energy is relative to bcc Ba, ω-Ti (lower in r²SCAN+rVV10 than its usual form) and grey As.", "No moments survive from a start with parallel spins.", "The band gap is indirect, from Γ to the zone-boundary point k = (0, 0, 0.5). The least direct gap lies at the zone-boundary point k = (0, 0, 0.5). Here k is in the reciprocal axes of the conventional cell.", "At its size, the gap in r²SCAN+rVV10 is typically 20 to 40% too narrow, by our tests, and can be under half the real one."], "on_the_method": {"known_error": "On compounds with a large volume per atom in our tests, it missed measured formation enthalpies by 0.06 eV per atom and volumes by 1.7% on average. Its competing phases and elements may have used any of our builds. Put on one zero, their energies agreed within 0.13 meV per atom in nine of ten, but about one magnetic run in fifty ended in another state."}}, "run_times": {"relaxation_and_ground_state": ["The learned potential PET-MAD, first guess at the structure, which DFT may not use (26 atoms): 14 s on 4 vCPUs (AMD EPYC).", "r²SCAN+rVV10 single point, 3 runs (26 atoms): from 16 s (60 k-points) to 20 s (48 k-points) on 16 vCPUs (Intel Xeon), summing to 56 s.", "r²SCAN+rVV10 relaxation (26 atoms, 24 k-points, 5 steps): 23 s on 16 vCPUs (Intel Xeon).", "r²SCAN+rVV10 single point with band energies, 3 runs (26 atoms, 32 k-points): from 24 s (bands at 7 k-points) to 55 s (bands at 71 k-points) on 16 vCPUs (Intel Xeon), summing to 1.8 min.", "Together these used 51 vCPU-minutes."]}}